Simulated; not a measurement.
{"formula": "BaIr2GaGe", "space_group": "I4mm", "property": "orbital make-up of the electronic states", "method": {"name": "r²SCAN, with Löwdin's projections of the states", "program": "our DFT code", "known_error": "In our tests on 61 crystals, our DFT code and VASP agreed within 0.05 eV on a centre and 1 point on a share nine times in ten, but another choice of orbitals often changes a share by 10 to 60% of itself, and typically moves a centre by 0.1 eV, or by 0.3 for an early metal's d and 0.7 for a metal's p."}, "notes": ["Our DFT code projects the states on free atoms' orbitals, made orthogonal by Löwdin's method, and our own script averages over energy, so counts and shares are approximate.", "A shell's centre is the mean energy of the middle 80% of its filled states, over all its element's atoms, and its marks are the means around their 10% and 90% points. Its count includes its share of the bonds, so a formally empty shell has one too.", "Energies are from the Fermi level, and states are counted down to −12 eV, or −17 for Ba 5p, Ga 4s, Ga 4p, Ge 4s and Ge 4p. A shell may have gaps between its marks, so its centre is a mean and needn't be a level. Weight in a distant band can pull a mark far out, and the centre too.", "Densities of states are of both spins, and are converged to about 5%, except beside narrow peaks and in dips. Those at the Fermi level are averaged over about 0.1 eV, so beside a steep edge they take in its tail.", "The rest of the states lies in shells that aren't named, such as most elements' outer s, or in no orbital, as between the atoms. Most metals' empty p shells aren't projected on, so their neighbours' counts and shares take in part of that weight.", "The empty d shell of Ba is projected on for the shares, and not for the counts.", "The d shell of Ba is wide enough to take in part of the neighbours' states, so its weight at the Fermi level can be too high.", "These states are calculated without spin–orbit coupling, which would split Ba 5p and Ir 5d."], "structure": {"cell": {"a": 4.292, "c": 11.311}, "sites": [["Ba", "2a", 0, 0, 0], ["Ir", "4b", 0, 0.5, 0.2472], ["Ga", "2a", 0, 0, 0.3559], ["Ge", "2a", 0, 0, 0.6436]], "relaxed_in": "r²SCAN", "starting_structure": "a calculated one from the Open Quantum Materials Database"}, "values": {"filled_shells": {"Ba 5p": {"electrons_per_atom": 5.9, "centre_eV": -13.25, "lower_mark_eV": -13.6, "upper_mark_eV": -12.0}, "Ir 5d": {"electrons_per_atom": 8.2, "centre_eV": -2.66, "lower_mark_eV": -4.9, "upper_mark_eV": -1.1}, "Ga 4s": {"electrons_per_atom": 1.4, "centre_eV": -6.64, "lower_mark_eV": -8.0, "upper_mark_eV": -1.8}, "Ga 4p": {"electrons_per_atom": 2.4, "centre_eV": -2.93, "lower_mark_eV": -7.5, "upper_mark_eV": -0.7}, "Ge 4s": {"electrons_per_atom": 1.5, "centre_eV": -9.04, "lower_mark_eV": -10.4, "upper_mark_eV": -3.5}, "Ge 4p": {"electrons_per_atom": 3.0, "centre_eV": -3.49, "lower_mark_eV": -6.2, "upper_mark_eV": -0.9}}, "states_at_the_fermi_level_per_eV_per_atom": 0.35, "mean_states_per_eV_per_atom_in_ranges_from_the_fermi_level": {"−1.5 to 0 eV": 0.63, "−0.3 to 0 eV": 0.46, "0 to 0.3 eV": 0.26, "0 to 1.5 eV": 0.42}, "shares_at_the_fermi_level_percent": {"Ir 5d": 39, "Ba 5d": 21, "Ge 4p": 13, "Ga 4p": 13, "Ga 4s": 4, "Ge 4s": 3, "the rest": 7}, "states_at_the_fermi_level_per_eV_per_atom_of_its_element": {"Ba 5d": 0.37, "Ir 5d": 0.34, "Ga 4s": 0.07, "Ga 4p": 0.22, "Ge 4s": 0.045, "Ge 4p": 0.23}}, "ground_state": {"method": "r²SCAN", "program": "our DFT code", "energy_above_hull_meV_per_atom": 25, "magnetic_order": "none"}, "notes_on_the_results": {"notes": ["Within 1.5 eV of the Fermi level the density of states, per eV and atom and averaged over about 0.1 eV, is highest (1.29) at −1.25 eV. Within 1.5 eV of the Fermi level it is lowest (0.21) at +0.35 eV."]}, "run_times": {"this_property": ["Our DFT code, r²SCAN single point with density of states, 2 runs (5 atoms, 9×9×9 k-mesh, 16×16×16 k-mesh for the density of states): 64 to 65 s each on 4 vCPUs (AMD EPYC).", "Of these, the runs added for the analysis of the shells (methods run: r²SCAN) used 4.3 vCPU-minutes.", "Of these, the runs added for the analysis of the Fermi level (methods run: r²SCAN) used 4.3 vCPU-minutes.", "A calculation may also rest on runs that weren't added for it."]}}